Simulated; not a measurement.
{"formula": "Lu6Ge4O17", "space_group": "P2/c", "property": "point defect", "of": {"defect": "Al on Ge's site", "site": ["Ge", "4g", 0.117, 0.3613, 0.8967]}, "method": {"name": "r²SCAN supercell at one k-point, searched from several starting structures in PBEsol, corrected for its size, and set against HSE06's band edges", "program": "VASP 6.6.1, with our DFT code for the band edges and the permittivity, and pydefect 0.10.1 for the correction", "known_error": "Twenty-four acceptors' levels were 0.26 eV from measured ones on average, and mostly too deep; formation energies were 0.5 eV off for Schottky and Frenkel pairs, nearly all in halides, and a like calculation of neutral oxygen vacancies was 0.8 eV off."}, "notes": ["Charges from +1 to −1 were calculated, in a supercell of 108 atoms whose images lie 12.0 Å apart. There, at one mean-value k-point, away from Γ, VASP relaxed eleven defect structures with PBEsol, and then, with r²SCAN, the best at each charge that the defect held. A relaxation stops, often at its first step in the second functional, once it is predicted to gain under 4 meV more in the first or 8 meV in the second, and that gain is counted. One that runs out of steps may have up to 50 meV left. The size correction (after Kumagai and Oba) uses a static permittivity of 9.1 to 12.0 by axis. Of two sites it is on the one that is lowest at a charge of −1, by 0.26 eV in PBEsol. Its other charges were started only there, and on another site its levels may differ.", "Only the nearest neighbours are listed, so longer bonds may be left out.", "The remaining notes are on the crystal's structure and ground state.", "The gap in r²SCAN is typically 20 to 30% too narrow, by our tests."], "caution": "Some of these results are doubtful; see the notes after them.", "values": {"stable_charges": null, "transition_levels": null}, "structure": {"cell": {"a": 10.89, "b": 6.868, "c": 10.528, "beta": 111.58}, "sites": [["Lu", "4g", 0.073, 0.1617, 0.4266], ["Lu", "4g", 0.3304, 0.4053, 0.6946], ["Lu", "4g", 0.4515, 0.2533, 0.0256], ["Ge", "4g", 0.117, 0.3613, 0.8967], ["Ge", "4g", 0.2764, 0.0761, 0.229], ["O", "2e", 0, 0.5296, 0.25], ["O", "4g", 0.0549, 0.1558, 0.9488], ["O", "4g", 0.1286, 0.1426, 0.2482], ["O", "4g", 0.1461, 0.4477, 0.5128], ["O", "4g", 0.2573, 0.1122, 0.6119], ["O", "4g", 0.2597, 0.3239, 0.8623], ["O", "4g", 0.344, 0.2764, 0.1722], ["O", "4g", 0.4005, 0.0222, 0.3872], ["O", "4g", 0.4855, 0.4229, 0.6126]], "relaxed_in": "r²SCAN", "starting_structure": "a measured one from the Crystallography Open Database"}, "ground_state": {"method": "r²SCAN", "program": "our DFT code", "energy_above_hull_meV_per_atom": 14, "magnetic_order": "none"}, "notes_on_the_results": {"notes": ["The band edges are HSE06's, by our DFT code, 5.4 eV apart. Aligned by the mean electrostatic potential, HSE06's valence-band top lies 0.88 eV below r²SCAN's, and its conduction-band bottom 0.36 eV above r²SCAN's, whose gap is 4.14 eV with the supercell's settings. Unless it is said below, a deep level stays put while those edges move, so its depth changes by that edge's shift.", "The defect's levels aren't settled, since r²SCAN puts Lu's 4f levels so high that they make much of the valence-band top, and would take a hole that belongs elsewhere.", "What follows is what came out all the same, and none of it is settled. As the Fermi level rises through the gap, the defect's charge goes from 0 to −1. (0/−1) lies 1.17 eV above the valence-band top and 4.20 eV below the conduction-band bottom: its hole traps itself on a single O (one with 1 Al and 2 Lu neighbours). That comes from the closed shell's own orbital, counted from the band edge, which avoids the self-interaction that spreads such a carrier. This level moves with that edge, so HSE06's shift is no part of its depth.", "At a charge of −1, it has 4 O at 1.74 to 1.77 Å, where Ge had 4 O at 1.74 to 1.77 Å. At a charge of 0 the defect has the trapped hole. 70% of its orbital is on one O, with 13% on another O nearby. The first O's bond to Al, of 1.74 Å, lengthens by 0.06 Å, and its 2 bonds to Lu, of 2.17 Å, lengthen by between 0.12 and 0.17 Å.", "Formation energy, not settled: 0.05 eV with the Fermi level in mid-gap (1.57 eV at the valence-band top and −2.64 eV at the conduction-band bottom), under the conditions of growth that favour the defect most, with chemical potentials, counted from the elements at 0 K, of −6.79 eV for Al and −3.75 eV for Ge, in equilibrium with O₂ gas at 1000 K and 1 bar, solid Lu₂O₃ from the Materials Project, solid Lu₂Ge₂O₇ (structure by analogy) and solid Lu₃Al₅O₁₂ from the Materials Project. Where the energy is below zero, the defect would form until it had moved the Fermi level. These energies put the crystal 14 meV per atom above its competing phases of other formulas, which is within the functional's error, so it is taken as level with them, which narrows the chemical potentials' range or fixes them.", "At a charge of 0 the defect can capture an electron from the conduction-band bottom, which frees 4.20 eV. Its luminescence isn't settled, since its levels aren't, so these numbers are only for information. The atoms then move, by 3.6 amu^½ Å in mass-weighted distance, and give 1.23 eV to phonons, so the emission peaks at 2.97 eV. Of that relaxation, 0.33 eV is the correction for the cell's size, mostly for the ions' polarisation beyond it. The motion and its forces are only those within the cell. By the forces that set off that motion, the phonons' mean energy is 55 meV, and so the Huang–Rhys factor is 23. That makes the band 0.61 eV wide at half its height in the cold, and 0.69 eV at 300 K. The two states' parabolas cross 1.8 eV up, which is the classical barrier to capture without light. Any error in HSE06's gap passes into these energies."]}, "run_times": {"this_property": ["Our DFT code, r²SCAN single point (54 atoms, 18 k-points): 12 s on 16 vCPUs (AMD EPYC).", "Our DFT code, HSE06 single point with band energies (54 atoms, 12 k-points, bands at 2 k-points): 5.2 min on 32 vCPUs (AMD EPYC).", "Our DFT code, r²SCAN single point with band energies (54 atoms, 45 k-points, bands at 4 k-points): 24 s on 16 vCPUs (AMD EPYC).", "Our DFT code, r²SCAN DFPT Γ-point phonons, permittivity and Born charges with their ground state (54 atoms, 18 k-points, further k-points of its own for the field's response): 8.8 min on 16 vCPUs (AMD EPYC).", "pydefect, finite-size charge corrections, 16 runs: 2 to 6 s each on 4 vCPUs, summing to 49 s.", "Its runs, timed or not, include those on the perfect crystal, and any on an element, but not those behind its hull of competing phases."]}}